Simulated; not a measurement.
{"step": "Co(CH2CHCH2)(CO)3* → Co(CH2CHCH)(CO)3* + H*", "covered_by": "CO*, 6 in the cell, or 3.8 a nm²", "face": "CoSi(100)", "about": "Part of a network of reactions for the thermal atomic layer deposition of CoSi on itself. The slab was cut from the crystal at rev-vdW-DF2's lattice (a = 4.419 Å), and is 7.5 Å thick, with its lowest 50% of atoms held and Co and Si outermost. In rev-vdW-DF2 it had the lowest surface energy, by only 1 to 3%, of 29 endings of 6 low-index faces that aren't polar, each in its smallest cell, at chemical potentials midway between those of the film's equilibria with its two neighbouring solids. In rev-vdW-DF2's tests of this slab with Cl, CO and an adatom, a finer k-mesh than the energies' moved an energy of adsorption by up to 0.008 eV (0.5%), a wider cell (where the site was the same) by 0.005 eV (0.3%), and more held layers by 0.01 eV (0.7%), where the percentages are of those energies' mean size. The clean slab has no moment in rev-vdW-DF2, but r²SCAN+rVV10 has a magnetic state that is 20 meV an atom lower, which isn't used.", "method": "Plane-wave PAW DFT in our DFT code. rev-vdW-DF2 made the structures and vibrations, from starts that learned potentials proposed, and r²SCAN+rVV10, optB88-vdW and RPBE are single points on those structures. optB88-vdW is close kin to rev-vdW-DF2, so their agreement shows little. RPBE has no dispersion, so it binds large fragments too weakly, to the slab and to each other. A star marks what is adsorbed. Energies are electronic, with no zero-point energy unless they say so. PET-MAD ran with D3 dispersion. The slab is Co64Si64, with its lowest 64 atoms held, in a cell of 1.56 nm² by 25 Å, with a dipole correction. Its k-mesh is 2×2 shifted for structures and 2×2 shifted for energies, which are extrapolated from a Gaussian smearing of 0.2 eV. Each energy had a search for lower electronic states. rev-vdW-DF2's also tested for a magnet, and the other methods have spin only where it found one. In a bond or a structure the slab's atoms are marked (s) and the layer's (l), and z is from the slab's highest atom under the layer alone. Atoms count as bonded within 1.22 times the sum of their covalent radii plus 0.1 Å, and hollows of different stacking aren't told apart. Wavenumbers are with the slab held still, so by the reduced mass the stretch of a bond to one of its atoms is too low, by up to about half where that atom is much the lighter. The layer is held still too, so the stretch of a heavy atom's bond to one of its light atoms can be several times too low. The layer's copies are spectators, and whatever the equation names is added to them. Every structure has that same count, which stay whole on the slab but are arranged anew, and its energy is taken against the layer alone, as its own search arranged it, which needn't be the lowest way. What is added can squeeze the spectators into the rest of a small cell, which can cost more than on a wide face at this coverage. Only a metal atom that is added, bare or in a complex, may bond to spectators, and not if one of its ligands is their like. Any other bond to one counts as another species, and so as another step. Whether such a layer would form, or last at a process's temperature, isn't tested here. Each reactant and product is at its lowest found, in a cell of its own with the whole layer. But Co(CH2CHCH2)(CO)3* was sought by landing the free molecule, so a lower form may lie behind a barrier. A path may pass through such a form, and the values still count from the given one.", "the_layer_alone_in_rev-vdW-DF2": {"copies_by_their_bonds": {"C to 1 Co": 6}}, "search": "The learned potential PET-MAD began 18 scans and 40 guesses with the bonds half made, tried tops in 112 further arrangements of the spectators, and refined the lowest. A further search put DFT's top on the clean face among the spectators. DFT tried only the lowest few paths, and a lower one may exist. Moves between sites, of the spectators too, are taken to be faster than the step.", "known_errors": ["Against 15 barriers of small molecules on Ru, Rh, Ir and NiAl, derived from measurements (three are those of functionals that match molecular beams, one of them RPBE), the mean absolute error was 0.41 eV (46% of the mean size) in rev-vdW-DF2, 0.50 (55%) in r²SCAN+rVV10, 0.35 (39%) in optB88-vdW and 0.16 (18%) in RPBE. On average rev-vdW-DF2 put the 7 from the gas 0.56 eV (77%) too low, the 5 splittings on the surface 0.29 eV (31%) too low and the 3 recombinations 0.28 eV (22%) too high. In rev-vdW-DF2, 29 differences between them of over 0.2 eV (0.87 on average) were 58% off, and 86% had the right sign. So rev-vdW-DF2 missed our pass mark (0.2 eV and 25%, with differences under 50% off and 85% right in sign). RPBE met it. Trends between faces are barely tested. No measured case had a halogen, a precursor or a large ligand, or was on Mo or a silicide.", "In all 26 whole reactions that were checked against tabulated enthalpies (of metal halides, carbonyls and RuO₄), all four methods put the way from the gaseous precursor to the film too far uphill, by a mean 1.6 to 1.9 eV a molecule (47% to 57% of the mean size). Their spread doesn't show this error, and how it's shared among the steps is unknown.", "That check is of clean faces. Among spectators only two values were checked, water's binding among O on Ru and CO's barrier to burning among O on Rh (with 0.44 of a layer, against the measured 0.5), and the mean absolute error was 0.18 eV (20% of the mean size) in rev-vdW-DF2, 0.33 (37%) in r²SCAN+rVV10, 0.18 (21%) in optB88-vdW and 0.27 (30%) in RPBE. These are too few for a pass.", "A lower arrangement may exist. A fragment that is no step's reactant has seldom had such a start.", "Of 161 random states and tops on covered faces, a search twice as long from another seed found one lower by over 0.1 eV for 29 (18%), by 1.12 eV at most, and only a higher one for 25. It found one for 1 of the 2 that had none.", "In 14 random cases with no spin in the narrower cells, VASP's r²SCAN+rVV10 gave the saddles' heights over their two ends within 0.008 eV of this program's on average (1.0% of their mean size), and 0.04 eV at worst."], "outcome": "The top is a saddle that was converged on DFT's forces, with a negative curvature along its mode. DFT relaxations from its two sides gave the structures before and after it. Those could stop at 0.05 eV/Å, so either may be a shelf and no true minimum.", "top_above_the_reactants_eV": {"covered": {"r²SCAN+rVV10": 1.16, "optB88-vdW": 1.21, "RPBE": 1.21}}, "top_above_the_free_molecule_eV": {"covered": {"r²SCAN+rVV10": -1.4, "optB88-vdW": -0.96, "signs": "differ, but only by RPBE's"}, "clean": {"rev-vdW-DF2": -1.46, "r²SCAN+rVV10": -1.76, "optB88-vdW": -1.4, "RPBE": 0.11}}, "top_above_the_products_eV": {"covered": {"r²SCAN+rVV10": 1.31, "optB88-vdW": 1.34, "RPBE": 1.53}, "clean": {"rev-vdW-DF2": 0.84, "r²SCAN+rVV10": 0.9, "optB88-vdW": 0.75, "RPBE": 0.47}}, "reaction_energy_eV": {"covered": {"rev-vdW-DF2": -0.13, "r²SCAN+rVV10": -0.15, "optB88-vdW": -0.13, "RPBE": -0.33, "range": "0.20 eV, 108% of their mean size (0.02 eV without RPBE)", "signs": "agree"}}, "rise_of_the_top_from_the_clean_face_eV": {"r²SCAN+rVV10": 0.36, "optB88-vdW": 0.44, "RPBE": 1.14, "signs": "agree"}, "entrance": "PET-MAD pressed the molecule through the layer onto the slab and lifted it off in several ways, and DFT relaxed only the highest point of the lowest one or two, with the height of its centre held and springs that keep its bonds from stretching far, which can raise it. A point whose layer then moved by over 0.8 Å is passed over, so the easiest way in may be lower. It lay 4.3 Å from the slab, and at -0.19 eV against the free molecule in rev-vdW-DF2. So no clear barrier over the gas was seen, but the potential may hide one further in.", "rates": {"about": "By transition-state theory, at kT/h over the highest in free energy of the top and the two sides, with no tunnelling, diffusion or count of equivalent paths. Where two fragments meet, a constant is per site, and is to be multiplied by both coverages. The adsorbate's atoms vibrate harmonically on a rigid slab, with imaginary modes and those under 50 cm⁻¹ raised to that, which understates the entropy of what is loosely bound. They leave out the layer's own vibrations and the entropy of its arrangements.", "°C": [200, 300, 400], "forward": {"rev-vdW-DF2_zero_point_change_to_the_top_eV": -0.11, "rev-vdW-DF2_prefactor_over_the_top_at_300_°C_per_s": "3.9e+12", "log10_rate_constant_per_s": {"rev-vdW-DF2": [1.9, 3.8, 5.1], "r²SCAN+rVV10": [1.4, 3.4, 4.8], "optB88-vdW": [0.9, 3.0, 4.5], "RPBE": [0.9, 3.0, 4.5], "range": [1.0, 0.8, 0.6], "range_without_RPBE": [1.0, 0.8, 0.6]}}, "backward": {"rev-vdW-DF2_zero_point_change_to_the_top_eV": 0.02, "rev-vdW-DF2_prefactor_over_the_top_at_300_°C_per_s": "4.5e+11", "log10_rate_constant_per_s": {"rev-vdW-DF2": [-1.8, 0.5, 2.2], "r²SCAN+rVV10": [-2.4, 0.0, 1.7], "optB88-vdW": [-2.8, -0.3, 1.5], "RPBE": [-4.8, -2.0, 0.0], "range": [3.0, 2.5, 2.2], "range_without_RPBE": [1.0, 0.8, 0.7]}}, "from_the_gas": {"about": "Of an ideal gas that is trapped at every collision, and then either leaves or takes this step, on 15 sites a nm². It assumes a free way to where the path begins, which may be a ready hole in the layer, so the real chance may be orders of magnitude lower.", "collisions_per_site_and_s_at_10_Pa": [6000.0, 5400.0, 5000.0], "log10_chance_per_collision_if_the_way_in_is_free": {"rev-vdW-DF2": [0.0, 0.0, 0.0], "r²SCAN+rVV10": [0.0, 0.0, 0.0], "optB88-vdW": [0.0, 0.0, -0.2], "RPBE": [-20.3, -18.0, -16.4], "range": [20.3, 18.0, 16.4], "range_without_RPBE": [0.0, 0.0, 0.2]}}}, "in_rev-vdW-DF2": {"apart": {"Co(CH2CHCH2)(CO)3*": "Co to 2 Co and 1 Si; C to 1 Co (×2); C to 1 Co and 1 Si; O to 1 Si", "Co(CH2CHCH)(CO)3*": "Co to 1 Co and 1 Si; C to 1 Co and 1 Si; C to 1 Co (×3)", "H*": "H to 1 Co"}, "along_the_path": {"before": {"parting_C2–H4_Å": 1.1, "bonded": "Co to 2 Co and 1 Si; C to 1 Co (×2); C to 1 Co and 1 Si; O to 1 Si"}, "top": {"eV_against_the_top_on_the_structures_mesh": 0.0, "parting_C2–H4_Å": 1.17, "bonded": "Co to 1 Co and 1 Si; C to 1 Co and 1 Si (×2); C to 1 Co (×2); O to 1 Si"}, "after": {"eV_against_the_top_on_the_structures_mesh": -0.42, "parting_C2–H4_Å": 2.28, "bonded": "Co to 2 Co and 1 Si; C to 1 Co and 1 Si (×2); H to 1 Co and 1 Si; C to 1 Co (×2); O to 1 Si"}}, "at_the_top": {"bonds_to_the_slab_Å": {"Co1–Si(s)": [2.16], "Co1–Co(s)": [2.61], "C2–Si(s)": [1.98], "C2–Co(s)": [2.06], "C5–Co(s)": [2.17], "C10–Co(s)": [1.91], "C10–Si(s)": [2.36], "O11–Si(s)": [1.84], "C14–Co(s)": [1.85]}, "own_bonds_Å": {"C2–H4": 1.17, "C2–C5": 1.47, "Co1–C7": 2.05, "C5–C7": 1.46, "Co1–C10": 1.83, "C10–O11": 1.27, "Co1–C12": 1.78, "C12–O13": 1.15, "Co1–C14": 2.03, "C14–O15": 1.17}, "bader_charge_e": -1.69, "bader_charges_e": {"Co1": 0.34, "C2": -0.7, "C5": -0.1, "C7": -0.13, "C10": 0.38, "O11": -1.28, "C12": 0.93, "O13": -1.1, "C14": 0.77, "O15": -1.08}, "work_function_eV": {"the_layer_alone": 5.58, "with_it": 5.47}, "wavenumbers_cm-1": "402i 50 71 97 100 123 162 187 218 220 240 253 290 316 356 380 421 446 462 467 477 487 503 531 601 613 773 848 904 964 995 1016 1117 1135 1296 1332 1361 1438 1845 1996 2302 2950 2985 3049 3071", "to_the_nearest_spectators_Å": ["H6–C(l) 2.62", "H3–C(l) 2.63", "O11–C(l) 2.93"]}}, "notes": ["Some of the clean face's values are from a cell of another width.", "The two faces' tops are bound in unlike ways, so their difference includes a change of path."], "doubts": ["Some of these results are doubtful; see the notes after them."], "notes_on_the_results": {"doubts": ["The clean face's top has a moment, but r²SCAN+rVV10 would make the whole slab a magnet. So that method ran without spin, and its energy includes rev-vdW-DF2's change with spin, of -0.00 eV."]}, "run_times": ["a search for a fragment's layers with the learned potential PET-MAD (192 atoms): 13,834 s on 16 vCPUs (Intel Xeon).", "anneals by molecular dynamics, and relaxations with a learned potential, and not DFT (140 atoms): 121 s on one shared H100.", "relaxations with a learned potential, and not DFT (140 atoms): 2 s on one shared H100.", "rev-vdW-DF2 relaxation of a slab in our DFT code, 4 runs (140 atoms): 187 to 588 s each on 16 vCPUs (AMD EPYC, Intel Xeon).", "rev-vdW-DF2 single point on a slab in our DFT code, with a search for lower electronic states, 3 runs (140 to 155 atoms): 182 to 2,827 s each on 16 vCPUs (AMD EPYC, Intel Xeon).", "a search for a fragment's poses with the learned potential PET-MAD (143 atoms): 3,067 s on 16 vCPUs (AMD EPYC).", "a search for a step's saddles with the learned potential PET-MAD, 3 runs (143 to 155 atoms): 1,523 to 3,062 s each on 16 vCPUs (AMD EPYC, Intel Xeon).", "a search for a fragment's poses among spectators with the learned potential PET-MAD (155 atoms): 2,087 s on 16 vCPUs (AMD EPYC).", "rev-vdW-DF2 search for a saddle and its ends in our DFT code, with the learned potential PET-MAD choosing the steps, 2 runs (155 atoms): 1,057 to 15,488 s each on 16 vCPUs (Intel Xeon).", "r²SCAN+rVV10 single point on a slab in our DFT code, with a search for lower electronic states, 2 runs (140 to 155 atoms): 490 to 664 s each on 16 vCPUs (Intel Xeon).", "optB88-vdW single point on a slab in our DFT code, with a search for lower electronic states, 2 runs (140 to 155 atoms): 73 to 124 s each on 16 vCPUs (AMD EPYC, Intel Xeon).", "RPBE single point on a slab in our DFT code, with a search for lower electronic states, 2 runs (140 to 155 atoms): 70 to 136 s each on 16 vCPUs (AMD EPYC, Intel Xeon).", "rev-vdW-DF2 force constants of an adsorbate by finite differences in our DFT code, 3 runs (155 atoms): 1,115 to 1,578 s each on 16 vCPUs (AMD EPYC)."]}